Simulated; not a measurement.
{"formula": "GeSi", "space_group": "F-43m", "property": "point defect", "of": {"defect": "Sr on Ge's site"}, "method": {"name": "r²SCAN supercell at one k-point, searched from several starting structures in PBEsol, corrected for its size, and set against HSE06's band edges, with the energies from a larger supercell of 256 atoms", "program": "VASP 6.6.1, with our DFT code for the band edges and the permittivity, and pydefect 0.10.1 for the correction", "known_error": "This sort of defect wasn't checked systematically, but donors' levels deeper than 0.1 eV were 0.4 eV from measured ones on average, and anion vacancies' 0.6 eV; formation energies were 0.5 eV off for Schottky and Frenkel pairs, nearly all in halides, and a like calculation of neutral oxygen vacancies was 0.8 eV off; those tests had no larger supercell. None of our checks against measurement used the larger supercell that is used here, or its k-point."}, "notes": ["Charges from 0 to −2 were calculated, in a supercell of 54 atoms whose images lie 11.8 Å apart. There, at one mean-value k-point, away from Γ, VASP relaxed ten defect structures with PBEsol, and then, with r²SCAN, the best at each charge that the defect held. A relaxation stops, often at its first step in the second functional, once it is predicted to gain under 4 meV more in the first or 8 meV in the second, and that gain is counted. One that runs out of steps may have up to 50 meV left. The size correction (after Kumagai and Oba) uses a static permittivity of 13.0."], "caution": "Some of these results are doubtful; see the notes after them.", "values": {"host_band_gap_eV": 1.1, "stable_charges": null, "transition_levels": [{"charges": "0/-1", "above_valence_band_eV": null, "below_conduction_band_eV": null}, {"charges": "-1/-2", "above_valence_band_eV": null, "below_conduction_band_eV": null}], "formation_energy_with_fermi_level_at_valence_band_top_eV": {"0": null, "-1": 5.33, "-2": 6.15}, "formation_energy_with_fermi_level_in_mid_gap_eV": 4.78, "growth_for_these_energies": {"favours_the_defect": "most", "chemical_potentials_from_elements_at_0_K_eV": {"Sr": -1.72, "Ge": 0.0}, "in_equilibrium_with": ["the phases into which the crystal would decompose, in its place", "elemental Ge", "solid SrGe₂ from the Materials Project"]}, "unpaired_electrons": {"0": null, "-1": 1, "-2": 0}}, "structure": {"cell": {"a": 5.545}, "sites": [["Ge", "4a", 0, 0, 0], ["Si", "4c", 0.25, 0.25, 0.25]], "relaxed_in": "r²SCAN", "starting_structure": "a calculated one from the Materials Project"}, "ground_state": {"method": "r²SCAN", "program": "our DFT code", "energy_above_hull_meV_per_atom": 13, "magnetic_order": "none"}, "notes_on_the_results": {"notes": ["Aligned by the mean electrostatic potential, HSE06's valence-band top lies 0.20 eV below r²SCAN's, and its conduction-band bottom 0.13 eV above r²SCAN's, whose gap is 0.78 eV with the supercell's settings. Unless it is said below, a deep level stays put while those edges move, so its depth changes by that edge's shift.", "With r²SCAN, VASP also relaxed the states that come within 1 eV of being stable in a larger supercell, of 256 atoms whose images lie 19.2 Å apart, and corrected them likewise. That changed their energies by +0.98 eV at 0, +0.45 eV at −1 and +0.08 eV at −2. That cell is body-centred cubic, and its one k-point, the zone's corner P, at (¼, ¼, ¼), keeps the whole symmetry of a tetrahedral site. The first cell's k-point doesn't, and so it splits degenerate levels, and can lower a defect's energy and distort it falsely. So a distortion that is described here may be partly or wholly false. The results include those changes, while the structures and the energy of any state that wasn't run there are the first cell's. Counting from the valence-band top, the first cell alone gave (0/−1) at 0.86 eV. Not all of that is settled. A still larger cell might move (0/−1), (−1/−2) and the formation energy by up to as much again, either way.", "The structure changes from the first supercell to the larger, by about 0.5 Å at a charge of 0 and 0.3 Å at a charge of −1. So the energy at such a charge is that of the new form, while any structure that is described for it is the first cell's, which a larger crystal may not have.", "Only one spin was run at each charge in the larger supercell. At a charge of 0, a state with more unpaired electrons may lie as low there or lower, and would then move any level beside that charge. So near a band edge, and at so high a charge, (−1/−2) may not lie in the gap at all, given the error of the correction for the cell's size. In the larger supercell the last filled orbital at a charge of 0 is the defect's own, and lies in the gap, so a charge of +1 may well be stable too. That leaves the list of stable charges and the level (−1/−2) unsettled.", "At a charge of −2, it has 6 Si at 3.01 to 3.55 Å and 4 Ge at 3.26 Å, where Ge had 4 Si at 2.40 Å, and lies 1.2 Å off the site, and 2 Si atoms have moved 1.3 Å away from the defect's site. At a charge of −1, with one unpaired electron and 35% of the atoms' spin on one Si and one Ge, it has 4 Si at 2.82 to 2.97 Å and 2 Ge at 3.16 Å, where Ge had 4 Si at 2.40 Å, and lies 1.2 Å off the site, and one Si atom has moved 1.4 Å away from the defect's site. At a charge of 0, it has 4 Si at 2.80 to 3.00 Å and 4 Ge at 3.17 to 3.41 Å, where Ge had 4 Si at 2.40 Å, and lies 1.3 Å off the site, and one Si atom has moved 1.3 Å away from the defect's site.", "These energies put the crystal 13 meV per atom above its competing phases of other formulas, which is within the functional's error, so it is taken as level with them, which narrows the chemical potentials' range or fixes them.", "No figures are given for its capture of an electron at a charge of 0, since the atoms' relaxation between the two charges was calculated only in the first supercell, whose k-point can distort them falsely.", "No run was made at a positive charge, since the search stops where PBEsol shows no level of the defect's own for more holes, so such a state isn't ruled out.", "This method gives each carrier all of its band edge's move from r²SCAN to HSE06, or none of it, though a carrier may really take a part. Carriers that several atoms near the defect share, or that spread widely only in the larger supercell, are given none, which may leave the calculated state too low at a charge of 0 and −1. So the energy at a charge of 0 turns on that, and isn't settled. That leaves the list of stable charges and the level (0/−1) unsettled.", "These numbers aren't settled, and are only for information. The charges that came out stable are 0, −1 and −2. With the Fermi level at the valence-band top, the formation energy came out at 5.00 eV at a charge of 0. Counted from the valence-band top, the runs put the level (0/−1) at 0.33 eV and the level (−1/−2) at 0.82 eV.", "The supercell's shape and volume were held, and the strain around this Sr reaches its images, so the formation energies may be too high or too low.", "Each charge's spin was chosen at a k-point that splits degenerate levels, and in PBEsol unless another came close there, so a higher one may be the true one. At a charge of 0 the larger supercell changed the energy by far more than is usual, which may come from the first cell's k-point or from a change of structure, so the energies and levels there are less sure. Only the nearest neighbours are listed, so longer bonds may be left out.", "Another form of this crystal is 5 meV per atom lower, so this one may be unstable to a distortion that this supercell can't hold.", "The remaining notes are on the crystal's structure and ground state.", "At its size, the gap in r²SCAN is typically 20 to 40% too narrow, by our tests, and can be under half the real one."]}, "run_times": {"this_property": ["Our DFT code, r²SCAN single point (2 atoms, 6×6×6 k-mesh): 2 s on 4 vCPUs (AMD EPYC 9R05).", "Our DFT code, HSE06 single point with band energies (2 atoms, 7×7×7 k-mesh, bands at 3 k-points): 6 s on 16 vCPUs (AMD EPYC).", "Our DFT code, r²SCAN single point with band energies (2 atoms, 432 k-points, bands at 4 k-points): 3 s on 4 vCPUs (Intel Xeon 6975P-C).", "Our DFT code, r²SCAN DFPT Γ-point phonons, permittivity and Born charges with their ground state (2 atoms, 7×7×7 k-mesh, 10×10×10 k-mesh for the density and further k-points of its own for the field's response): 12 s on 4 vCPUs (Intel Xeon 6975P-C).", "pydefect, finite-size charge corrections, 12 runs: 2 to 5 s each on 4 vCPUs, summing to 34 s.", "Its runs, timed or not, include those on the perfect crystal, and any on an element, but not those behind its hull of competing phases."]}}